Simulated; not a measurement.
{"step": "Al(CH3)2(Cp)* → Al(CH3)(Cp)* + CH3*", "abbreviations": {"Cp": "cyclopentadienyl, C5H5"}, "face": "θ-CuAl₂(001)", "about": "Part of a network of reactions for the thermal atomic layer deposition of CuAl2 on itself. The slab was cut from the crystal at rev-vdW-DF2's lattice (a = 6.044, c = 4.870 Å), and is 7.1 Å thick, with its lowest 55% of atoms held and Al outermost. In rev-vdW-DF2 it had the lowest surface energy of 29 endings of 9 low-index faces that aren't polar, each in its smallest cell, at chemical potentials midway between those of the film's equilibria with its two neighbouring solids. In rev-vdW-DF2's tests of this slab with Cl, CO and an adatom, a finer k-mesh than the energies' moved an energy of adsorption by up to 0.07 eV (5.8%), a wider cell (where the site was the same) by 0.02 eV (1.8%), and more held layers by 0.10 eV (8.0%), where the percentages are of those energies' mean size. The film is taken to be this form of the crystal, though it may grow in another, or be amorphous.", "method": "Plane-wave PAW DFT in our DFT code. rev-vdW-DF2 made the structures and vibrations, from starts that learned potentials proposed, and r²SCAN+rVV10, optB88-vdW and RPBE are single points on those structures. optB88-vdW is close kin to rev-vdW-DF2, so their agreement shows little, and RPBE has no dispersion, so it binds large fragments too weakly. A star marks what is adsorbed. Each fragment is alone in its cell on a clean face, where a film that grows is crowded and rough. Energies are electronic, with no zero-point energy unless they say so. The slab is Al64Cu24, with its lowest 48 atoms held, in a cell of 1.46 nm² by 25 Å, with a dipole correction. Its k-mesh is 3×3 for structures and 3×3 for energies, which are extrapolated from a Gaussian smearing of 0.2 eV. Each energy had a search for lower electronic states. rev-vdW-DF2's also tested for a magnet, and the other methods have spin only where it found one. Wavenumbers are with the slab held still, so by the reduced mass the stretch of a bond to one of its atoms is too low, by up to about half where that atom is much the lighter. Reactants and products are each at their lowest found, and apart, from runs that aren't among those timed here. Free molecules and solids were relaxed in rev-vdW-DF2 too, in cells and meshes of their own, and each method has one cutoff for them and the slab. Atoms count as bonded within 1.22 times the sum of their covalent radii plus 0.1 Å, and hollows of different stacking aren't told apart.", "search": "The learned potential PET-MAD began 18 scans and 40 guesses with the bonds half made, and refined the lowest, which it also tried at 24 other places. Another learned potential climbed from 32 copies of the lowest tops. DFT tried 4 of the lowest paths, and a lower one may exist. Moves between sites and conformers are taken to be faster than the step. One calculator jumped between all these structures, which is the likely cause of any warning on its trajectory's energy.", "known_errors": ["Against 15 barriers of small molecules on Ru, Rh, Ir and NiAl, derived from measurements (three are those of functionals that match molecular beams, one of them RPBE), the mean absolute error was 0.41 eV (46% of the mean size) in rev-vdW-DF2, 0.50 (55%) in r²SCAN+rVV10, 0.35 (39%) in optB88-vdW and 0.16 (18%) in RPBE. On average rev-vdW-DF2 put the 7 from the gas 0.56 eV (77%) too low, the 5 splittings on the surface 0.29 eV (31%) too low and the 3 recombinations 0.28 eV (22%) too high. In rev-vdW-DF2, 29 differences between them of over 0.2 eV (0.87 on average) were 58% off, and 86% had the right sign. So rev-vdW-DF2 missed our pass mark (0.2 eV and 25%, with differences under 50% off and 85% right in sign). RPBE met it. Trends between faces are barely tested. No measured case had a halogen, a precursor or a large ligand, or was on Mo or a silicide.", "In all 26 whole reactions that were checked against tabulated enthalpies (of metal halides, carbonyls and RuO₄), all four methods put the way from the gaseous precursor to the film too far uphill, by a mean 1.6 to 1.9 eV a molecule (47% to 57% of the mean size). Their spread doesn't show this error, and how it's shared among the steps is unknown.", "A random 162 steps were searched again on PET-MAD alone, about three times as hard and from another seed. In rev-vdW-DF2 its top was over 0.1 eV lower (about 14% of a typical barrier) in 24, and that much higher in 11. Only 10 of the lower ones were converged saddles that lead to the products, and those were at most 0.5 eV lower.", "As a test of the program alone, VASP made r²SCAN+rVV10 single points on the same structures for 1099 steps of smaller fragments without spin. Its barriers differed from our DFT code's by a mean 0.004 eV (0.6% of their mean size), and by at most 0.03."], "outcome": "The top is a saddle that was converged on DFT's forces, with a negative curvature along its mode. DFT relaxations from its two sides gave the structures before and after it. Those could stop at 0.05 eV/Å, so either may be a shelf and no true minimum.", "top_above_the_reactants_eV": {"rev-vdW-DF2": 0.16, "r²SCAN+rVV10": 0.21, "optB88-vdW": 0.07, "RPBE": 0.0, "range": "0.21 eV, 191% of their mean size (0.14 eV without RPBE)"}, "top_above_the_free_molecule_eV": {"rev-vdW-DF2": -0.85, "r²SCAN+rVV10": -1.01, "optB88-vdW": -0.94, "RPBE": 0.44, "range": "1.45 eV, 179% of their mean size (0.16 eV without RPBE)", "signs": "differ, but only by RPBE's"}, "reaction_energy_eV": {"rev-vdW-DF2": -0.23, "r²SCAN+rVV10": -0.04, "optB88-vdW": -0.36, "RPBE": -0.6, "range": "0.56 eV, 182% of their mean size (0.32 eV without RPBE)", "signs": "agree"}, "rates": {"about": "By transition-state theory, at kT/h over the highest in free energy of the top and the two sides, with no tunnelling, diffusion or count of equivalent paths. Where two fragments meet, a constant is per site, and is to be multiplied by both coverages. The adsorbate's atoms vibrate harmonically on a rigid slab, with imaginary modes and those under 50 cm⁻¹ raised to that, which understates the entropy of what is loosely bound.", "°C": [200, 300, 400], "forward": {"rev-vdW-DF2_zero_point_change_to_the_top_eV": -0.03, "rev-vdW-DF2_prefactor_over_the_top_at_300_°C_per_s": "1.1e+13", "log10_rate_constant_per_s": {"rev-vdW-DF2": [11.6, 11.9, 12.1], "r²SCAN+rVV10": [11.1, 11.5, 11.7], "optB88-vdW": [12.6, 12.7, 12.8], "RPBE": [13.0, 13.1, 13.1], "range": [1.9, 1.6, 1.4], "range_without_RPBE": [1.5, 1.2, 1.1]}}, "backward": {"rev-vdW-DF2_zero_point_change_to_the_top_eV": -0.02, "rev-vdW-DF2_prefactor_over_the_top_at_300_°C_per_s": "4.8e+11", "log10_rate_constant_per_s": {"rev-vdW-DF2": [7.7, 8.4, 8.9], "r²SCAN+rVV10": [9.3, 9.7, 10.0], "optB88-vdW": [7.3, 8.1, 8.6], "RPBE": [5.1, 6.3, 7.2], "range": [4.2, 3.4, 2.8], "range_without_RPBE": [2.0, 1.6, 1.4]}}, "from_the_gas": {"about": "Of an ideal gas that is trapped at every collision, and then either leaves or takes this step, on 15 sites a nm².", "collisions_per_site_and_s_at_10_Pa": [7300.0, 6600.0, 6100.0], "log10_chance_per_collision": {"rev-vdW-DF2": [0.0, -0.1, -0.4], "r²SCAN+rVV10": [0.0, 0.0, 0.0], "optB88-vdW": [0.0, 0.0, -0.1], "RPBE": [-11.6, -10.6, -10.0], "range": [11.6, 10.6, 10.0], "range_without_RPBE": [0.0, 0.1, 0.4]}}}, "in_rev-vdW-DF2": {"apart": {"Al(CH3)2(Cp)*": "Al to 2 Al and 1 Cu; C to 1 Al (×4)", "Al(CH3)(Cp)*": "Al to 2 Al; C to 1 Al (×3)", "CH3*": "C to 1 Al"}, "along_the_path": {"before": {"eV_against_the_top_on_the_structures_mesh": -0.1, "parting_Al1–C6_Å": 2.14, "bonded": "Al to 2 Al; C to 1 Al (×4)"}, "top": {"eV_against_the_top_on_the_structures_mesh": 0.0, "parting_Al1–C6_Å": 2.77, "bonded": "Al to 1 Al; C to 1 Al (×4)"}, "after": {"eV_against_the_top_on_the_structures_mesh": -0.27, "parting_Al1–C6_Å": 4.24, "bonded": "Al to 2 Al and 1 Cu; C to 1 Al (×4)"}}, "at_the_top": {"bonds_to_the_slab_Å": {"Al1–Al(s)": [2.57], "C6–Al(s)": [2.04], "C12–Al(s)": [2.48], "C14–Al(s)": [2.03], "C16–Al(s)": [2.03]}, "own_bonds_Å": {"Al1–C2": 1.97, "C10–C12": 1.37, "C12–C14": 1.51, "C14–C16": 1.55, "Al1–C18": 2.03, "C10–C18": 1.49, "C16–C18": 1.55}, "bader_charge_e": "not given, as its basins were doubtful", "work_function_eV": {"clean": 4.06, "with_it": 3.8}, "largest_move_of_a_slab_atom_Å": 0.66, "wavenumbers_cm-1": "44i 72 80 95 111 112 130 149 153 176 201 241 255 335 396 422 525 530 562 598 614 625 659 722 742 780 871 885 892 928 941 997 1006 1027 1085 1112 1161 1168 1174 1190 1311 1379 1390 1399 1417 1465 2753 2830 2870 2920 2933 2942 2990 2992 3006 3047 3067", "structure_Å": "Al1 0.00 0.00 2.25; C2 -0.42 1.27 3.70; H3 -1.28 1.91 3.46; H4 0.45 1.93 3.88; H5 -0.63 0.74 4.65; C6 -2.38 -1.39 2.45; H7 -1.46 -1.72 2.98; H8 -2.74 -0.45 2.90; H9 -3.12 -2.17 2.71; C10 2.75 -1.22 2.73; H11 3.18 -0.30 3.13; C12 3.49 -2.30 2.34; H13 4.58 -2.36 2.48; C14 2.63 -3.48 2.01; H15 2.66 -4.19 2.87; C16 1.24 -2.80 1.85; H17 0.41 -3.47 2.14; C18 1.28 -1.50 2.70; H19 1.00 -1.70 3.77; Al(s) -0.37 0.71 -0.18; Al(s) -2.33 -1.31 0.42; Al(s) 3.84 -1.09 0.20; Al(s) 3.19 -4.45 0.32; Al(s) 0.86 -2.23 -0.06"}}, "notes": ["In RPBE the reactant lies above the free molecule at this structure, so that method's rates here mean little.", "No barrier was sought between the gas and its adsorbed state."], "doubts": ["Some of these results are doubtful; see the notes after them."], "notes_on_the_results": {"doubts": ["Al(CH3)2(Cp)* has a ring that lies on the slab, and holds its Al by only one carbon, so it's well on the way to splitting."]}, "run_times": ["a search for a fragment's poses with the learned potential PET-MAD (107 atoms): 1,283 s on 16 vCPUs (AMD EPYC).", "a search for a step's saddles with the learned potential PET-MAD (107 atoms): 1,527 s on 16 vCPUs (Intel Xeon).", "rev-vdW-DF2 search for a saddle and its ends in our DFT code, with the learned potential PET-MAD choosing the steps, 2 runs (107 atoms): 553 to 1,115 s each on 16 vCPUs (AMD EPYC).", "rev-vdW-DF2 relaxation of a slab in our DFT code (88 atoms): 45 s on 16 vCPUs (AMD EPYC).", "rev-vdW-DF2 single point on a slab in our DFT code, with a search for lower electronic states, 3 runs (88 to 107 atoms): 29 to 285 s each on 16 vCPUs (AMD EPYC).", "r²SCAN+rVV10 single point on a slab in our DFT code, with a search for lower electronic states, 2 runs (88 to 107 atoms): 112 to 219 s each on 16 vCPUs (AMD EPYC).", "optB88-vdW single point on a slab in our DFT code, with a search for lower electronic states, 2 runs (88 to 107 atoms): 32 to 57 s each on 16 vCPUs (AMD EPYC).", "RPBE single point on a slab in our DFT code, with a search for lower electronic states, 2 runs (88 to 107 atoms): 34 to 44 s each on 16 vCPUs (AMD EPYC).", "searches for saddles and their ends with a learned potential, and not DFT (107 atoms): 24 s on one shared H100.", "rev-vdW-DF2 force constants of an adsorbate by finite differences in our DFT code, 4 runs (107 atoms): 638 to 786 s each on 16 vCPUs (AMD EPYC)."]}